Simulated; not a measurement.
{"formula": "HfGeO4", "space_group": "I4_1/a", "property": "refractive index and optical absorption", "method": {"name": "r²SCAN by independent particles, moved to HSE06's gap, without excitons, local fields, phonons or spin–orbit coupling", "program": "our DFT code", "known_error": "In our tests on 54 crystals with direct gaps over 1.2 eV, it missed the refractive index measured below the gap by 3% on average, while Abbe numbers were about a quarter too high, and absorption near the edge was often only half the measured."}, "notes": ["The onsets share the error of HSE06's gap. In our tests on 19 crystals other than halides to which it gave over 6 eV, HSE06 missed the measured gap, mostly an edge of absorption, by 0.65 eV on average, and was usually too narrow.", "Coordinates of k are in the reciprocal axes of the conventional cell.", "The remaining notes are on the crystal's structure and ground state.", "The gap in r²SCAN is typically 20 to 30% too narrow, by our tests."], "values": {"refractive_index_at_long_wavelengths": 2.0, "electronic_permittivity": 3.99, "refractive_index_at_589_nm": 2.03, "refractive_index_at_589_nm_by_polarisation": {"across c": 2.04, "along c": 1.99}, "birefringence_at_long_wavelengths": 0.048, "birefringence_at_589_nm": 0.051, "abbe_number": 54, "onset_of_direct_absorption_at_1_per_μm_eV": 6.44, "onset_above_band_gap_eV": 0.23, "onset_of_direct_absorption_at_10_per_μm_eV": 6.62, "direct_absorption_at_589_nm_per_μm": 0, "efficiency_of_an_ideal_solar_cell_0.5_μm_thick_by_direct_absorption_percent": 0.0}, "structure": {"origin_choice": 2, "cell": {"a": 4.854, "c": 10.52}, "sites": [["Hf", "4a", 0, 0.25, 0.125], ["Ge", "4b", 0, 0.25, 0.625], ["O", "16f", 0.1725, 0.0182, 0.2933]], "relaxed_in": "r²SCAN", "starting_structure": "a measured one from the Crystallography Open Database"}, "ground_state": {"method": "r²SCAN", "program": "our DFT code", "energy_above_hull_meV_per_atom": 0, "magnetic_order": "none"}, "notes_on_the_results": {"notes": ["Every transition is moved up by 1.22 eV, which makes the least direct gap 6.36 eV, as in HSE06. The band gap in HSE06 is 6.21 eV, and without phonons nothing is absorbed between the two.", "The transition across r²SCAN's least direct gap, at a point near k = (0.6, 0.13, 0.03), is weak: its Kane energy 2|p|²/m is 0.05 eV, as a mean over polarisations (0.07 across c and 0.00 along c). The first transition at that point whose mean Kane energy is 1 eV or more lies 1.90 eV higher.", "The polarisations' onsets lie close together: their spread, from where one reaches 1 per μm to where all do, is 0.07 eV.", "Up to 13 eV, the mean ε₂, smoothed, has peaks of 2.2 at 6.9 eV, 5.5 at 8.6 eV and 6.2 at 10.4 eV.", "The remaining notes are on the crystal's structure and ground state.", "An estimate puts this formula's other structure higher. It rests on a stored DFT result in VASP's r²SCAN+D4, shifted by a fit to the scale of our DFT code's r²SCAN. Only the shift depends on a structure that a learned potential relaxed."]}, "run_times": {"this_property": ["Our DFT code, HSE06 single point with band energies (12 atoms, 4×4×4 k-mesh, bands at 2 k-points): 30 s on 16 vCPUs (AMD EPYC).", "Our DFT code, r²SCAN single point with independent-particle optics, 2 runs (12 atoms, 128 k-points): 21 s (1 k-point for the optics, 31 empty bands) and 4.3 min (41 empty bands) on 4 vCPUs (Intel Xeon).", "Together these used 27 vCPU-minutes."]}}